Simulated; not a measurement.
{"property": "XPS core-level shifts at a defect", "host": "cubic BN", "formula": "BN", "space_group": "F-43m", "defect": "Mg on a site of B next to a vacancy of N", "symbol": "Mg_B–v_N(+2)", "charge": 2, "series": ["Core-level shifts of the host's atoms around a guest on a site of B next to a vacancy of N in cubic BN"], "method": "Every value is calculated by DFT, and not measured, in the plane-wave PAW program VASP 6.6.1. The cell has 216 sites, on a lattice from r²SCAN in our DFT code, with one mean-value k-point, a cutoff of 410 eV and the PAW files B_GW, Mg_GW and N. The start is the lowest state of this charge in an earlier search of many sites, shapes and spins, in r²SCAN and HSE06. Its relaxation is in the meta-GGA r²SCAN, as a closed shell. That state's bonds, charges and core levels are used to choose at most three atoms, within 5.5 Å of the defect. On that structure, r²SCAN, the screened hybrid HSE06 and the GGA PBEsol give each one's binding energy as the difference of two total energies (ΔSCF), without and with a whole core hole. Its electron leaves the cell, the valence electrons relax, and the atoms and the other core electrons are held. The hole has no spin, and there is no spin–orbit coupling. Such an energy holds a constant of the PAW file, so only its shift is given, from a reference in the same supercell. Our own code aligns each cell with the perfect one by its far atoms' core levels, and takes out the potential of a charged defect's images, as Kumagai and Oba's point charges (Phys. Rev. B 89, 195205) in the crystal's calculated static permittivity. Bader charges are from critic2, with the smooth valence density summed in the whole density's basins, so they can differ from all-electron ones. The warm-ups start from neutral atoms' density, which in a charged cell draws a harmless warning from VASP's mixer (BRMIX).", "definitions": "A positive shift is to a higher binding energy. It's that between two peaks of one sample, with one Fermi level, in the limit of few defects. A defect that moves the Fermi level also moves all the peaks together, which isn't counted. A charged defect's own potential is counted, with no screening by free carriers or by a nearby defect of the other sign. The initial-state part is from the Kohn–Sham core level in the ground state, and the screening part is the rest, which is negative where the electrons screen the hole better than at the reference. The final state is the one that an SCF with a closed shell reached, and there are no satellites, widths or intensities. Few atoms lie beside a dilute defect, so a shift doesn't show that its peak could be seen. A small v is a vacancy.", "lab_check": "This method missed its lab check, whose mark was a mean miss of 25%. On 36 shifts of a host's atom with one or two known bonds changed, r²SCAN's mean miss was 0.63 eV, or 56% of the measured shifts' mean size (59% in HSE06 and 52% in PBEsol). Of the 34 that were measured at 0.3 eV or more, it gave 33 the right sign and 1 almost no shift, but it gave the smaller shift of Si–H in silicon the wrong sign. All are lines of O, C, Si, Ge or As, so no metal's line was checked, and none was measured at a lone defect in a bulk crystal. They are of the same bond at a surface, at an interface or in a film, where its strain, screening and charge differ. Our shift was too large in 13 of the 14 where our defect was charged (mostly O–H), and too small in 15 of the 22 where it was neutral. On 6 shifts between two forms of a guest, mostly in heavily doped or implanted samples, r²SCAN's mean miss was 2.55 eV (89%), with every sign right. Most of that miss is from two shifts in SiO₂ between forms of opposite charge, which it made about 2.5 times too large.", "known_error": "In our tests in r²SCAN, a cell about twice as large moved 35 shifts at 16 charged defects by a mean 0.02 eV (1.5% of their mean size) and at most 0.08, and 12 shifts at 6 neutral ones by a mean 0.04 eV (6%) and at most 0.15, at a deep defect in silicon. A cutoff of 600 eV with harder PAW files for the light elements moved 20 shifts by a mean 0.01 eV (0.7%). Like atoms' core levels in the perfect cells differ by up to 0.04 eV, and mostly by under 0.01, so a shift of under 0.1 eV means little. Searching 61 defects again, with three times the random moves, found a lower state at 7 of their 183 stable charges (4%).", "notes": ["In our test on one pair of gas molecules, the frozen core of this PAW file for Mg made the Mg 2p shift 13% larger than all-electron ΔSCF's in PySCF.", "In our test on one pair of gas molecules, the frozen core of this PAW file for B made the B 1s shift 7% larger than all-electron ΔSCF's in PySCF."], "lines": [{"line": "Mg 2p", "atom": "Mg1", "which": "the defect's own Mg", "neighbours_in_r²SCAN": "3 N at 1.90 Å", "Bader_charge_in_r²SCAN_e": 1.6, "against": "the line of Mg_B(-1) in the same crystal", "no_value": {"r²SCAN": "With the core hole, the far atoms feel about half of the usual charge or less, by a rough test of ours. So unless a filled defect level is only polarised, the valence band may have given the defect much of an electron, leaving a hole spread over the cell, whose energy this cell can't give."}}, {"line": "N 1s", "atom": "N2", "which": "the N whose bonds the defect changes most, or one of several such, which is on or near a site of its own, 1.9 Å from the nearest part of the defect", "neighbours_in_r²SCAN": "3 B at 1.50 to 1.52 Å and 1 Mg at 1.90 Å", "Bader_charge_in_r²SCAN_e": -2.21, "against": "the line of N in the perfect crystal", "shift_eV": {"r²SCAN": -0.47, "HSE06": -0.49, "PBEsol": -0.48}, "agreement_between_methods": "The three methods agree on the sign. They span 0.02 eV, or 4% of their mean size.", "parts_in_r²SCAN_eV": {"initial_state": -0.57, "screening": 0.1}, "alignment_and_images_included_in_r²SCAN_eV": 0.93, "reference_sites_in_r²SCAN": [{"neighbours": "4 B at 1.56 Å", "Bader_charge_e": -2.19}]}, {"line": "B 1s", "atom": "B7", "which": "the B whose bonds the defect changes most, or one of several such, which is on or near a site of its own, 1.9 Å from the nearest part of the defect", "neighbours_in_r²SCAN": "3 N at 1.46 Å", "Bader_charge_in_r²SCAN_e": 2.13, "against": "the line of B in the perfect crystal", "note": "With the hole the lowest empty level lies only 0.08 eV in r²SCAN and 0.03 eV in PBEsol above the highest filled one, at this k-point, and the far atoms feel only part of the charge that they do of a hole in the perfect crystal (65% in r²SCAN and 51% in PBEsol). So some charge may have fallen towards that hole, or another final state may lie close by, and this shift is less sure.", "shift_eV": {"r²SCAN": 1.77, "HSE06": 2.04, "PBEsol": 1.61}, "agreement_between_methods": "The three methods agree on the sign. They span 0.43 eV, or 24% of their mean size.", "parts_in_r²SCAN_eV": {"initial_state": 2.13, "screening": -0.36}, "alignment_and_images_included_in_r²SCAN_eV": 0.93, "reference_sites_in_r²SCAN": [{"neighbours": "4 N at 1.56 Å", "Bader_charge_e": 2.19}]}], "structure_in_r²SCAN": {"shape": "One Mg lies 0.41 Å from a 4-fold site of B, with 3 N at 1.90 Å. A 4-fold site of N is empty, 1.15 Å from the Mg.", "largest_force_eV_per_Å": 0.02, "triplet_above_the_closed_shell_at_this_structure_and_k_point_eV": 1.25, "nearest_and_most_shifted_atoms": {"columns": "atom, x, y and z (Å from the defect's middle), Bader charge (e), and initial-state shift (eV; B 1s, Mg 2p and N 1s) from its own site in the perfect crystal, or for one of the defect's own atoms from its reference", "rows": ["Mg1 -0.331 -0.331 -0.332 +1.60 +4.11", "N2 -1.561 0.443 -1.560 -2.21 -0.57", "N3 0.443 -1.561 -1.560 -2.21 -0.57", "N4 -1.560 -1.560 0.445 -2.21 -0.54", "B5 -0.791 1.455 1.456 +2.13 +2.13", "B6 1.456 -0.791 1.456 +2.13 +2.13", "B7 1.456 1.456 -0.791 +2.13 +2.13", "N8 0.333 2.120 -1.455 -2.19 +1.88", "N9 2.121 0.333 -1.455 -2.19 +1.88", "N10 -1.456 2.121 0.334 -2.19 +1.87", "N11 -1.456 0.332 2.122 -2.19 +1.88", "N12 0.332 -1.456 2.122 -2.19 +1.88", "N13 2.121 -1.456 0.334 -2.19 +1.87", "N14 0.326 2.123 2.124 -2.19 +1.91", "N15 2.123 0.326 2.124 -2.19 +1.91", "N16 2.123 2.123 0.327 -2.19 +1.91"]}, "references": {"Mg_B(-1)": "One Mg lies on a 4-fold site of B, with 4 N at 1.82 Å."}, "primitive_cell_Å": ["1.8049 -1.8049 0.0000", "-1.8049 0.0000 -1.8049", "1.8049 1.8049 0.0000"], "supercell_matrix": [[-3, 0, 3], [-3, 0, -3], [-3, -6, -3]], "nearest_image_Å": 10.8}, "run_times": ["r²SCAN relaxation in VASP, with core levels and a triplet's single point, 2 runs (215 to 216 atoms): 494 to 569 s each on 16 vCPUs (AMD EPYC).", "r²SCAN relaxation of the perfect cell in VASP, with core levels (216 atoms): 154 s on 16 vCPUs (AMD EPYC).", "r²SCAN single point in VASP, and its Bader charges in critic2, 3 runs (215 to 216 atoms): 130 to 168 s each on 16 vCPUs (AMD EPYC).", "r²SCAN single points without a core hole and with each, in VASP, from a semilocal warm-up, 4 runs (215 to 216 atoms): 161 to 753 s each on 16 vCPUs (AMD EPYC).", "HSE06 single point without a core hole, in VASP, from a semilocal warm-up, 2 runs (215 to 216 atoms): 555 to 604 s each on 16 vCPUs (Intel Xeon).", "HSE06 single point with a core hole, in VASP, from a semilocal warm-up, 4 runs (215 to 216 atoms): 319 to 1,206 s each on 16 vCPUs (AMD EPYC, Intel Xeon).", "PBEsol single points without a core hole and with each, in VASP, from a semilocal warm-up, 3 runs (215 to 216 atoms): 101 to 257 s each on 16 vCPUs (AMD EPYC).", "PBEsol single point without a core hole, in VASP, from a semilocal warm-up (216 atoms): 150 s on 16 vCPUs (AMD EPYC)."]}